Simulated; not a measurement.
{"formula": "Na10Be4Si4O17", "space_group": "P-43m", "property": "phonon spectrum", "method": {"name": "harmonic phonons by finite displacements in r²SCAN", "program": "Our DFT code for the forces and phonopy 4.13 for the interpolation, with our own scripts for the force constants and sums", "known_error": "In our tests of r²SCAN, 11 of 136 crystals with a measured structure had an imaginary mode, and in 7 crystals whose lowest mode was at 20i to 73i cm⁻¹, VASP's lay within 9 cm⁻¹ of it."}, "notes": ["The force constants are from frozen waves at 4 distinct wavevectors, on a superlattice that is at least 14 Å across.", "The LO–TO splitting is from Born charges and ε∞ found by perturbation theory in our DFT code with r²SCAN.", "The zone's boundary is listed only where a wave doubles the cell.", "The dispersion's lines are in the reciprocal axes of the conventional cell, and run from Γ up to the wave that doubles the primitive cell. A point with * is interpolated, which is least sure for the lowest branches, and can make a real mode imaginary. At ζ = 0 the longitudinal modes have their shift for that direction. Only the lowest and the highest modes are listed, and … stands for the rest.", "A negative frequency is an imaginary one.", "The remaining notes are on the crystal's structure and ground state.", "The gap in r²SCAN is typically 20 to 30% too narrow, by our tests."], "caution": "Some of these results are doubtful; see the notes after them.", "structure": {"cell": {"a": 7.254}, "sites": [["Na", "3c", 0, 0.5, 0.5], ["Na", "3d", 0.5, 0, 0], ["Na", "4e", 0.3403, 0.3403, 0.3403], ["Be", "4e", 0.1331, 0.1331, 0.1331], ["Si", "4e", 0.7794, 0.7794, 0.7794], ["O", "1a", 0, 0, 0], ["O", "4e", 0.6526, 0.6526, 0.6526], ["O", "12i", 0.2612, 0.2612, 0.0001]], "relaxed_in": "r²SCAN", "starting_structure": "a calculated one from the Materials Project"}, "values": {"has_imaginary_modes": true, "most_imaginary_frequency_cm-1": -26, "most_imaginary_at": "M", "highest_frequency_cm-1": 1098, "optical_frequencies_at_gamma_cm-1": [61, 61, 61, 96, 96, 96, 141, 141, 141, 151, 151, 151, 151, 151, 151, 151, 177, 177, 177, 190, 190, 190, 193, 193, 200, 200, 200, 218, 218, 218, 230, 230, 230, 237, 237, 237, 241, 245, 245, 278, 278, 283, 283, 283, 294, 294, 294, 328, 328, 328, 361, 401, 401, 401, 404, 404, 404, 452, 452, 464, 464, 464, 472, 472, 472, 499, 499, 530, 546, 546, 546, 637, 637, 637, 695, 695, 695, 744, 744, 744, 761, 761, 761, 795, 795, 845, 853, 853, 853, 874, 874, 874, 888, 888, 892, 926, 926, 926, 1027, 1027, 1027, 1073], "frequencies_at_zone_boundary_cm-1": {"M": [-26, 72, 72, 93, 100, 103, 111, 117, 119, 119, 122, 131, 131, 132, 154, 154, 165, 165, 167, 168, 170, 171, 172, 172, 181, 181, 186, 190, 204, 206, 208, 208, 215, 215, 220, 220, 221, 230, 248, 250, 253, 264, 265, 283, 283, 288, 291, 314, 314, 317, 317, 326, 326, 366, 391, 400, 400, 402, 413, 413, 438, 457, 468, 473, 473, 481, 481, 483, 483, 487, 528, 554, 554, 558, 634, 643, 643, 695, 701, 701, 748, 748, 753, 756, 764, 764, 792, 793, 838, 852, 852, 852, 854, 861, 882, 890, 890, 891, 952, 956, 956, 1027, 1027, 1053, 1079], "R": [-19, -19, 71, 71, 71, 78, 116, 116, 116, 145, 145, 145, 145, 145, 145, 150, 153, 153, 153, 166, 166, 166, 174, 174, 174, 177, 177, 200, 200, 200, 212, 213, 213, 221, 221, 221, 233, 233, 233, 259, 259, 264, 267, 267, 296, 296, 296, 303, 303, 303, 331, 331, 331, 363, 394, 394, 394, 412, 412, 412, 444, 444, 476, 476, 476, 480, 480, 480, 481, 481, 526, 563, 563, 563, 640, 640, 640, 700, 700, 700, 754, 754, 754, 758, 758, 758, 791, 791, 844, 844, 844, 845, 845, 858, 892, 892, 892, 894, 953, 953, 953, 1030, 1030, 1030, 1098], "X": [59, 59, 76, 76, 90, 91, 97, 97, 121, 130, 135, 137, 149, 149, 151, 151, 153, 153, 155, 166, 166, 174, 184, 184, 190, 191, 194, 197, 197, 202, 208, 208, 211, 211, 217, 230, 235, 238, 242, 242, 244, 271, 273, 284, 289, 289, 295, 306, 309, 309, 320, 320, 323, 364, 397, 397, 403, 403, 406, 413, 449, 461, 465, 465, 471, 478, 481, 481, 486, 498, 530, 548, 548, 552, 635, 635, 648, 695, 695, 703, 748, 748, 748, 757, 757, 768, 794, 795, 844, 844, 848, 867, 869, 877, 877, 881, 885, 891, 928, 928, 1001, 1029, 1029, 1053, 1074]}, "dispersion_cm-1": {"(ζ, 0, 0)": {"ζ = 0": [0, 0, 0, 61, 61, 61, 96, 96, 104, 141, 141, 141, 151, 151, 151, 151, 151, 151, 156, 177, 177, 185, 190, 190, 191, 193, 193, 200, 200, 200, "…", 926, 926, 991, 1027, 1027, 1060, 1073], "ζ = 1/4*": [39, 39, 69, 69, 75, 77, 96, 96, 98, 130, 141, 145, 145, 151, 151, 152, 153, 153, 154, 176, 176, 182, "…", 927, 927, 996, 1028, 1028, 1057, 1074], "ζ = 1/2": [59, 59, 76, 76, 90, 91, 97, 97, 121, 130, 135, 137, 149, 149, 151, 151, 153, 153, 155, 167, 167, 174, "…", 928, 928, 1001, 1029, 1029, 1053, 1074]}, "(ζ, ζ, 0)": {"ζ = 0": [0, 0, 0, 61, 61, 61, 96, 96, 104, 141, 141, 141, 151, 151, 151, 151, 151, 151, 156, 177, 177, 185, 190, 190, 191, 193, 193, 200, 200, 200, "…", 926, 926, 991, 1027, 1027, 1060, 1073], "ζ = 1/4*": [52, 57, 62, 72, 85, 88, 91, 107, 109, 125, 129, 141, 145, 151, 151, "…", 981, 1027, 1029, 1056, 1076], "ζ = 1/2": [-26, 72, 72, 93, 100, 103, 111, 117, 119, 119, 122, 131, 131, 132, 154, 154, 165, 165, 167, 168, "…", 952, 956, 956, 1027, 1027, 1053, 1079]}, "(ζ, ζ, ζ)": {"ζ = 0": [0, 0, 0, 61, 61, 61, 96, 96, 104, 141, 141, 141, 151, 151, 151, 151, 151, 151, 156, 177, 177, 185, 190, 190, 191, 193, 193, 200, 200, 200, "…", 926, 926, 991, 1027, 1027, 1060, 1073], "ζ = 1/4*": [58, 58, 58, 68, 68, 106, 106, 112, 114, 124, 129, 129, 145, 151, 151, 156, 156, 157, 161, 166, 171, 171, 175, 175, "…", 943, 943, 972, 1028, 1028, 1048, 1083], "ζ = 1/2": [-19, -19, 71, 71, 71, 78, 116, 116, 116, 145, 145, 145, 145, 145, 145, 150, 153, 153, 153, 166, 166, 166, 174, 174, 174, 177, 177, 200, 200, 200, 212, 213, 213, 221, 221, 221, "…", 892, 892, 892, 894, 953, 953, 953, 1030, 1030, 1030, 1098]}}, "density_of_states": {"bin_width_cm-1": 100, "percent_of_modes": [6, 21, 18, 9, 13, 4, 5, 9, 10, 3, 4], "percent_imaginary": 0.1}, "mean_frequency_cm-1": null, "zero_point_energy_meV_per_atom": null, "vibrational_entropy_J_per_K_mol_atoms": null, "isochoric_heat_capacity_J_per_K_mol_atoms": null}, "ground_state": {"method": "r²SCAN", "program": "our DFT code", "energy_above_hull_meV_per_atom": 3, "magnetic_order": "none"}, "notes_on_the_results": {"notes": ["There are imaginary modes at 2 of the 4 wavevectors that were calculated. The lowest calculated mode is 26i cm⁻¹ at M. It has 82% of its kinetic energy on Na and 15% on O. Na moves furthest. So the crystal would distort at 0 K, unless zero-point motion prevents it. Heat can make such a structure stable, which harmonic phonons can't show.", "The optical frequencies at Γ are without the shift of the longitudinal modes, which takes none above the highest.", "The sums over the modes don't count as values, since they need every mode to be real. With every imaginary mode, which is 0.1% of all, taken as a real one of the same size, the sums over the zone give a mean frequency of 437 cm⁻¹, a zero-point energy of 81.2 meV per atom, and at 298 K an entropy of 17.8 and a heat capacity of 17.2 J/(K·mol of atoms). The lowest gap in the spectrum runs from 336 to 361 cm⁻¹."]}, "run_times": {"this_property": ["Our DFT code, r²SCAN single point (35 atoms, 32 k-points): 15 s on 4 vCPUs (AMD EPYC).", "Our DFT code, r²SCAN single point, 53 runs: from 8 s (35 atoms, 32 k-points) to 24 s (70 atoms, 16 k-points) on 16 vCPUs, summing to 14 min.", "Our DFT code, r²SCAN DFPT permittivity and Born charges with their ground state (35 atoms, 32 k-points, further k-points of its own for the field's response): 14 s on 16 vCPUs (AMD EPYC).", "phonopy, phonon spectrum and thermal properties from given force constants (35 atoms): 5 s on 4 vCPUs (AMD EPYC).", "phonopy, phonon density of states from given force constants (35 atoms): 3 s on 4 vCPUs (AMD EPYC).", "phonopy, phonon dispersion from given force constants (35 atoms): 3 s on 4 vCPUs (AMD EPYC).", "Together these used 3.9 vCPU-hours."]}}